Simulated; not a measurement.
{"material": "amorphous Ti₀.₆Si₀.₄O₁.₄₅N₀.₃₆ on GaN", "family": "amorphous insulators on GaN and silicon carbide", "design": {"channel": "GaN", "host": "Ti", "guest": "Si", "share": 0.4, "nitrogen": 0.2}, "what": "one periodic stack of amorphous Ti₀.₆Si₀.₄O₁.₄₅N₀.₃₆ and GaN(0001), with two interfaces", "formula": "Ga120Ti24H18N136O65Si16", "method": "Quenched from the melt with the learned potential PET-MAD, and partly relaxed in r²SCAN with the channel's inner planes held. The barriers use this stack's line-up, HSE06 edges for the channel, and dielectric-dependent PBE0 edges for the vibrating glass. The channel is two mirrored halves, whose backs are capped with hydrogen and face each other across a gap.", "check_against_measurements": {"summary": "Barriers for holes were compared with 18 photoemission values from three groups, mostly of simple oxides on GaN. A change of insulator within one group's values was 0.63 eV off, against 1.03 eV for predicting no change, but among the metal oxides alone it was hardly better than predicting no change. Barriers for electrons failed the same check (1.6 eV off, no better than no change), and oxynitrides, the interface's own dipole and the other properties are unchecked.", "properties": {"barrier for holes": {"bar": "missed, with an error in a change of 0.63 eV, where 0.5 was allowed and predicting no change gives 1.03", "least_change_taken_as_resolved": "0.65 eV"}}, "failed": {"barrier for electrons": "an error in a change of 1.63 eV, against a bar of 0.50 and 1.60 for predicting no change"}}, "known_limit": "Against 12 measured cases on GaN and SiC, ten of this method's conduction edges were within about 0.8 eV, as often high as low. MgO's was about 3 eV too low, and that of an oxide of Al and Ti 1.5 eV too high. So a change in the barrier for electrons between insulators was no better than predicting none.", "caveats": ["By our own rule, a cell is partly crystallised if its cations' strongest Bragg peak is over half a perfect crystal's. Glassy ones have 0.15 to 0.4 of it, and some lie between.", "The hybrid's gaps of these glasses can miss those of real films by about 2 eV either way. Silica's is 9.9 eV against a measured 8.9 (Afanas'ev and Stesmans, 2000), and MgO's barriers on GaN are 2.3 eV for holes and 0.1 for electrons, against a measured 1.2 and 2.8 (Supardan and colleagues, 2019)."], "against_photoemission": "This very pair wasn't compared. In the check's TiO₂ on GaN, the insulator's conduction edge over the channel's valence edge is 0.53 eV above one group's measured value, and the barrier for holes is 0.34 eV above one group's measured value. Nitrogen moves the valence edge, and this design may miss by another amount.", "quench_ps": 13.8, "partly_crystallised": false, "strongest_bragg_peak_of_the_cations": 0.208, "barriers_ev": {"electrons": 0.981, "holes": 0.585}, "r2scan_gap_at_one_k_point_ev": 0.079, "largest_force_left_ev_angstrom": 0.131, "structure_from_learned_potential": {"lattice_angstrom": [[9.567, 5.524, 0.0], [-9.567, 5.524, 0.0], [0.0, 0.0, 45.387]], "sites_fractional": [["Ga", 0.9983, 0.5001, 0.6199], ["Ga", 0.1625, 0.8296, 0.6181], ["Ga", 0.0028, 0.9985, 0.616], ["Ga", 0.1733, 0.3367, 0.6147], ["Ga", 0.3378, 0.6679, 0.6165], ["Ga", 0.3372, 0.1698, 0.617], ["Ga", 0.5022, 0.5, 0.6146], ["Ga", 0.6688, 0.8336, 0.6158], ["Ga", 0.5032, 0.0001, 0.6173], ["Ga", 0.666, 0.3261, 0.6184], ["Ga", 0.8285, 0.6655, 0.6177], ["Ga", 0.8399, 0.1674, 0.6187], ["N", 0.1664, 0.6647, 0.6054], ["N", 0.3315, 0.9985, 0.6056], ["N", 0.1702, 0.1672, 0.6032], ["N", 0.3352, 0.502, 0.6023], ["N", 0.5032, 0.8351, 0.6029], ["N", 0.5041, 0.3313, 0.6032], ["N", 0.6661, 0.6675, 0.6025], ["N", 0.8366, 0.0007, 0.604], ["N", 0.6717, 0.1635, 0.6035], ["N", 0.8318, 0.498, 0.6058], ["N", 0.9981, 0.8302, 0.6037], ["N", 0.0045, 0.3376, 0.605], ["Ga", 0.1662, 0.666, 0.5612], ["Ga", 0.333, 0.9996, 0.5611], ["Ga", 0.1674, 0.1665, 0.56], ["Ga", 0.3337, 0.5007, 0.5596], ["Ga", 0.5007, 0.8338, 0.5601], ["Ga", 0.501, 0.3327, 0.5602], ["Ga", 0.667, 0.6671, 0.5598], ["Ga", 0.8336, 0.0006, 0.5605], ["Ga", 0.6674, 0.1662, 0.5607], ["Ga", 0.833, 0.4995, 0.5614], ["Ga", 0.9996, 0.8326, 0.5605], ["Ga", 0.9999, 0.3342, 0.5609], ["N", 0.0, 0.5, 0.5469], ["N", 0.1667, 0.8333, 0.5469], ["N", 0.0, 0.0, 0.5469], ["N", 0.1667, 0.3333, 0.5469], ["N", 0.3333, 0.6667, 0.5469], ["N", 0.3333, 0.1667, 0.5469], ["N", 0.5, 0.5, 0.5469], ["N", 0.6667, 0.8333, 0.5469], ["N", 0.5, 0.0, 0.5469], ["N", 0.6667, 0.3333, 0.5469], ["N", 0.8333, 0.6667, 0.5469], ["N", 0.8333, 0.1667, 0.5469], ["Ga", 0.0, 0.5, 0.5037], ["Ga", 0.1667, 0.8333, 0.5037], ["Ga", 0.0, 0.0, 0.5037], ["Ga", 0.1667, 0.3333, 0.5037], ["Ga", 0.3333, 0.6667, 0.5037], ["Ga", 0.3333, 0.1667, 0.5037], ["Ga", 0.5, 0.5, 0.5037], ["Ga", 0.6667, 0.8333, 0.5037], ["Ga", 0.5, 0.0, 0.5037], ["Ga", 0.6667, 0.3333, 0.5037], ["Ga", 0.8333, 0.6667, 0.5037], ["Ga", 0.8333, 0.1667, 0.5037], ["N", 0.1667, 0.6667, 0.4896], ["N", 0.3333, 1.0, 0.4896], ["N", 0.1667, 0.1667, 0.4896], ["N", 0.3333, 0.5, 0.4896], ["N", 0.5, 0.8333, 0.4896], ["N", 0.5, 0.3333, 0.4896], ["N", 0.6667, 0.6667, 0.4896], ["N", 0.8333, 1.0, 0.4896], ["N", 0.6667, 0.1667, 0.4896], ["N", 0.8333, 0.5, 0.4896], ["N", 0.0, 0.8333, 0.4896], ["N", 1.0, 0.3333, 0.4896], ["Ga", 0.1667, 0.6667, 0.4465], ["Ga", 0.3333, 1.0, 0.4465], ["Ga", 0.1667, 0.1667, 0.4465], ["Ga", 0.3333, 0.5, 0.4465], ["Ga", 0.5, 0.8333, 0.4465], ["Ga", 0.5, 0.3333, 0.4465], ["Ga", 0.6667, 0.6667, 0.4465], ["Ga", 0.8333, 1.0, 0.4465], ["Ga", 0.6667, 0.1667, 0.4465], ["Ga", 0.8333, 0.5, 0.4465], ["Ga", 0.0, 0.8333, 0.4465], ["Ga", 1.0, 0.3333, 0.4465], ["N", 0.0, 0.5, 0.4324], ["N", 0.1667, 0.8333, 0.4324], ["N", 0.0, 0.0, 0.4324], ["N", 0.1667, 0.3333, 0.4324], ["N", 0.3333, 0.6667, 0.4324], ["N", 0.3333, 0.1667, 0.4324], ["N", 0.5, 0.5, 0.4324], ["N", 0.6667, 0.8333, 0.4324], ["N", 0.5, 0.0, 0.4324], ["N", 0.6667, 0.3333, 0.4324], ["N", 0.8333, 0.6667, 0.4324], ["N", 0.8333, 0.1667, 0.4324], ["Ga", 0.0, 0.5, 0.3893], ["Ga", 0.1667, 0.8333, 0.3893], ["Ga", 0.0, 0.0, 0.3893], ["Ga", 0.1667, 0.3333, 0.3893], ["Ga", 0.3333, 0.6667, 0.3893], ["Ga", 0.3333, 0.1667, 0.3893], ["Ga", 0.5, 0.5, 0.3893], ["Ga", 0.6667, 0.8333, 0.3893], ["Ga", 0.5, 0.0, 0.3893], ["Ga", 0.6667, 0.3333, 0.3893], ["Ga", 0.8333, 0.6667, 0.3893], ["Ga", 0.8333, 0.1667, 0.3893], ["N", 0.1667, 0.6667, 0.3752], ["N", 0.3333, 1.0, 0.3752], ["N", 0.1667, 0.1667, 0.3752], ["N", 0.3333, 0.5, 0.3752], ["N", 0.5, 0.8333, 0.3752], ["N", 0.5, 0.3333, 0.3752], ["N", 0.6667, 0.6667, 0.3752], ["N", 0.8333, 1.0, 0.3752], ["N", 0.6667, 0.1667, 0.3752], ["N", 0.8333, 0.5, 0.3752], ["N", 0.0, 0.8333, 0.3752], ["N", 1.0, 0.3333, 0.3752], ["H", 0.3333, 1.0, 0.3527], ["H", 0.1667, 0.1667, 0.3527], ["H", 0.3333, 0.5, 0.3527], ["H", 0.5, 0.8333, 0.3527], ["H", 0.6667, 0.6667, 0.3527], ["H", 0.6667, 0.1667, 0.3527], ["H", 0.8333, 0.5, 0.3527], ["H", 0.0, 0.8333, 0.3527], ["H", 1.0, 0.3333, 0.3527], ["Ga", 0.0052, 0.5066, 0.0025], ["Ga", 0.1669, 0.8339, 0.0029], ["Ga", 0.9996, 0.0016, 0.0047], ["Ga", 0.1554, 0.3229, 0.9988], ["Ga", 0.3313, 0.6685, 0.0014], ["Ga", 0.3325, 0.1657, 0.9997], ["Ga", 0.4992, 0.5026, 0.9987], ["Ga", 0.6642, 0.847, 0.9999], ["Ga", 0.5084, 0.999, 0.9964], ["Ga", 0.6718, 0.3396, 0.0018], ["Ga", 0.8276, 0.6667, 0.9981], ["Ga", 0.8309, 0.169, 0.9998], ["N", 0.1671, 0.6695, 0.0165], ["N", 0.3381, 0.0001, 0.0127], ["N", 0.1695, 0.1674, 0.0152], ["N", 0.3267, 0.4944, 0.0113], ["N", 0.4932, 0.8312, 0.0159], ["N", 0.5011, 0.3358, 0.0131], ["N", 0.6641, 0.6746, 0.0124], ["N", 0.8354, 0.007, 0.0155], ["N", 0.6656, 0.1701, 0.0138], ["N", 0.8355, 0.5069, 0.015], ["N", 0.9972, 0.8304, 0.0148], ["N", 0.9974, 0.3343, 0.0145], ["Ga", 0.167, 0.667, 0.0585], ["Ga", 0.3354, 0.0003, 0.0564], ["Ga", 0.1679, 0.1676, 0.0578], ["Ga", 0.3324, 0.499, 0.0562], ["Ga", 0.4992, 0.8337, 0.0576], ["Ga", 0.5001, 0.3337, 0.0568], ["Ga", 0.6667, 0.6683, 0.0562], ["Ga", 0.8328, 0.0009, 0.058], ["Ga", 0.6661, 0.1662, 0.0569], ["Ga", 0.8339, 0.5015, 0.0576], ["Ga", 0.9991, 0.8316, 0.0577], ["Ga", 0.9995, 0.3328, 0.0573], ["N", 0.0, 0.5, 0.0713], ["N", 0.1667, 0.8333, 0.0713], ["N", 0.0, 0.0, 0.0713], ["N", 0.1667, 0.3333, 0.0713], ["N", 0.3333, 0.6667, 0.0713], ["N", 0.3333, 0.1667, 0.0713], ["N", 0.5, 0.5, 0.0713], ["N", 0.6667, 0.8333, 0.0713], ["N", 0.5, 0.0, 0.0713], ["N", 0.6667, 0.3333, 0.0713], ["N", 0.8333, 0.6667, 0.0713], ["N", 0.8333, 0.1667, 0.0713], ["Ga", 0.0, 0.5, 0.1144], ["Ga", 0.1667, 0.8333, 0.1144], ["Ga", 0.0, 0.0, 0.1144], ["Ga", 0.1667, 0.3333, 0.1144], ["Ga", 0.3333, 0.6667, 0.1144], ["Ga", 0.3333, 0.1667, 0.1144], ["Ga", 0.5, 0.5, 0.1144], ["Ga", 0.6667, 0.8333, 0.1144], ["Ga", 0.5, 0.0, 0.1144], ["Ga", 0.6667, 0.3333, 0.1144], ["Ga", 0.8333, 0.6667, 0.1144], ["Ga", 0.8333, 0.1667, 0.1144], ["N", 0.1667, 0.6667, 0.1286], ["N", 0.3333, 1.0, 0.1286], ["N", 0.1667, 0.1667, 0.1286], ["N", 0.3333, 0.5, 0.1286], ["N", 0.5, 0.8333, 0.1286], ["N", 0.5, 0.3333, 0.1286], ["N", 0.6667, 0.6667, 0.1286], ["N", 0.8333, 1.0, 0.1286], ["N", 0.6667, 0.1667, 0.1286], ["N", 0.8333, 0.5, 0.1286], ["N", 0.0, 0.8333, 0.1286], ["N", 1.0, 0.3333, 0.1286], ["Ga", 0.1667, 0.6667, 0.1717], ["Ga", 0.3333, 1.0, 0.1717], ["Ga", 0.1667, 0.1667, 0.1717], ["Ga", 0.3333, 0.5, 0.1717], ["Ga", 0.5, 0.8333, 0.1717], ["Ga", 0.5, 0.3333, 0.1717], ["Ga", 0.6667, 0.6667, 0.1717], ["Ga", 0.8333, 1.0, 0.1717], ["Ga", 0.6667, 0.1667, 0.1717], ["Ga", 0.8333, 0.5, 0.1717], ["Ga", 0.0, 0.8333, 0.1717], ["Ga", 1.0, 0.3333, 0.1717], ["N", 0.0, 0.5, 0.1858], ["N", 0.1667, 0.8333, 0.1858], ["N", 0.0, 0.0, 0.1858], ["N", 0.1667, 0.3333, 0.1858], ["N", 0.3333, 0.6667, 0.1858], ["N", 0.3333, 0.1667, 0.1858], ["N", 0.5, 0.5, 0.1858], ["N", 0.6667, 0.8333, 0.1858], ["N", 0.5, 0.0, 0.1858], ["N", 0.6667, 0.3333, 0.1858], ["N", 0.8333, 0.6667, 0.1858], ["N", 0.8333, 0.1667, 0.1858], ["Ga", 0.0, 0.5, 0.2289], ["Ga", 0.1667, 0.8333, 0.2289], ["Ga", 0.0, 0.0, 0.2289], ["Ga", 0.1667, 0.3333, 0.2289], ["Ga", 0.3333, 0.6667, 0.2289], ["Ga", 0.3333, 0.1667, 0.2289], ["Ga", 0.5, 0.5, 0.2289], ["Ga", 0.6667, 0.8333, 0.2289], ["Ga", 0.5, 0.0, 0.2289], ["Ga", 0.6667, 0.3333, 0.2289], ["Ga", 0.8333, 0.6667, 0.2289], ["Ga", 0.8333, 0.1667, 0.2289], ["N", 0.1667, 0.6667, 0.243], ["N", 0.3333, 1.0, 0.243], ["N", 0.1667, 0.1667, 0.243], ["N", 0.3333, 0.5, 0.243], ["N", 0.5, 0.8333, 0.243], ["N", 0.5, 0.3333, 0.243], ["N", 0.6667, 0.6667, 0.243], ["N", 0.8333, 1.0, 0.243], ["N", 0.6667, 0.1667, 0.243], ["N", 0.8333, 0.5, 0.243], ["N", 0.0, 0.8333, 0.243], ["N", 1.0, 0.3333, 0.243], ["H", 0.3333, 1.0, 0.2655], ["H", 0.1667, 0.1667, 0.2655], ["H", 0.3333, 0.5, 0.2655], ["H", 0.5, 0.8333, 0.2655], ["H", 0.6667, 0.6667, 0.2655], ["H", 0.6667, 0.1667, 0.2655], ["H", 0.8333, 0.5, 0.2655], ["H", 0.0, 0.8333, 0.2655], ["H", 1.0, 0.3333, 0.2655], ["O", 0.6232, 0.0803, 0.8967], ["O", 0.6437, 0.2634, 0.6577], ["Ti", 0.3596, 0.6091, 0.811], ["O", 0.4191, 0.1665, 0.8573], ["N", 0.265, 0.9702, 0.7021], ["Ti", 0.31, 0.0624, 0.7409], ["Ti", 0.4601, 0.5519, 0.7262], ["O", 0.3213, 0.0199, 0.912], ["O", 0.2001, 0.3236, 0.6575], ["O", 0.3459, 0.7637, 0.7995], ["Ti", 0.2093, 0.8723, 0.8887], ["N", 0.1287, 0.129, 0.7037], ["O", 0.9799, 0.0069, 0.7945], ["O", 0.9932, 0.7198, 0.8847], ["Ti", 0.4325, 0.1023, 0.6853], ["Ti", 0.9104, 0.6546, 0.8086], ["Si", 0.831, 0.9597, 0.7775], ["Si", 0.7347, 0.7438, 0.6782], ["O", 0.0751, 0.2379, 0.9624], ["O", 0.9359, 0.5322, 0.8329], ["N", 0.865, 0.1883, 0.6612], ["O", 0.7307, 0.3943, 0.9605], ["N", 0.764, 0.7902, 0.7673], ["O", 0.5226, 0.4964, 0.9581], ["O", 0.6099, 0.1002, 0.8322], ["O", 0.1162, 0.4931, 0.8011], ["Si", 0.0204, 0.6343, 0.7419], ["N", 0.1948, 0.7306, 0.7509], ["Ti", 0.9479, 0.8559, 0.8753], ["O", 0.3309, 0.4239, 0.8021], ["O", 0.4717, 0.1819, 0.7219], ["N", 0.2855, 0.5393, 0.7448], ["Ti", 0.5027, 0.8248, 0.6773], ["O", 0.353, 0.9857, 0.7718], ["Ti", 0.0858, 0.9443, 0.693], ["O", 0.6699, 0.8296, 0.6593], ["O", 0.7195, 0.3462, 0.8633], ["O", 0.6117, 0.6566, 0.7021], ["O", 0.8644, 0.8503, 0.6997], ["O", 0.2799, 0.301, 0.8638], ["O", 0.48, 0.4796, 0.6542], ["Si", 0.7236, 0.1931, 0.6755], ["O", 0.7376, 0.0063, 0.7964], ["Ti", 0.3487, 0.6999, 0.8852], ["Si", 0.064, 0.668, 0.6808], ["Si", 0.8756, 0.4005, 0.9468], ["N", 0.14, 0.992, 0.8594], ["O", 0.7196, 0.5739, 0.8032], ["N", 0.8196, 0.6673, 0.9549], ["O", 0.3573, 0.2045, 0.6604], ["Ti", 0.9784, 0.8229, 0.946], ["O", 0.7188, 0.5461, 0.8981], ["O", 0.2792, 0.5262, 0.9036], ["Ti", 0.0042, 0.112, 0.9339], ["Ti", 0.082, 0.9456, 0.8172], ["O", 0.0531, 0.397, 0.8569], ["O", 0.5458, 0.6803, 0.8054], ["O", 0.0203, 0.018, 0.657], ["Si", 0.757, 0.1113, 0.8233], ["O", 0.1351, 0.8013, 0.9601], ["O", 0.9167, 0.6533, 0.7648], ["O", 0.5238, 0.2878, 0.9212], ["O", 0.0139, 0.9409, 0.9126], ["Si", 0.2779, 0.6737, 0.7275], ["Ti", 0.6714, 0.074, 0.9407], ["Si", 0.9928, 0.42, 0.8267], ["Ti", 0.7127, 0.9565, 0.8852], ["O", 0.7784, 0.2811, 0.706], ["N", 0.5769, 0.0348, 0.6841], ["N", 0.0292, 0.5218, 0.9603], ["O", 0.7929, 0.6699, 0.6572], ["O", 0.314, 0.703, 0.9624], ["N", 0.1173, 0.8121, 0.8026], ["O", 0.8301, 0.2392, 0.9573], ["Ti", 0.8403, 0.5091, 0.8818], ["O", 0.5439, 0.5341, 0.7582], ["O", 0.7791, 0.8364, 0.8794], ["O", 0.2045, 0.7177, 0.9129], ["O", 0.5292, 0.8084, 0.8914], ["O", 0.8784, 0.4244, 0.9116], ["O", 0.1773, 0.6303, 0.6976], ["Ti", 0.5814, 0.1696, 0.8664], ["O", 0.9845, 0.515, 0.6632], ["O", 0.9758, 0.9691, 0.9645], ["O", 0.2729, 0.1994, 0.7604], ["N", 0.9781, 0.6884, 0.71], ["Si", 0.6416, 0.6422, 0.7847], ["N", 0.0684, 0.9414, 0.7407], ["Ti", 0.8931, 0.7872, 0.7374], ["O", 0.4396, 0.7616, 0.7163], ["Si", 0.247, 0.2704, 0.7898], ["O", 0.3334, 0.604, 0.8496], ["O", 0.8712, 0.2721, 0.8136], ["O", 0.0818, 0.2291, 0.9031], ["Si", 0.3564, 0.3503, 0.6706], ["O", 0.3733, 0.3897, 0.7053], ["Si", 0.2737, 0.1614, 0.8525], ["Ti", 0.1117, 0.4289, 0.7622], ["O", 0.2368, 0.1592, 0.8158], ["O", 0.1124, 0.7998, 0.6588], ["O", 0.3745, 0.686, 0.6564], ["Si", 0.1702, 0.6755, 0.9482], ["O", 0.9135, 0.7937, 0.8325], ["N", 0.9832, 0.4647, 0.7417], ["O", 0.3098, 0.1543, 0.9596], ["O", 0.88, 0.0472, 0.7464], ["Si", 0.2567, 0.8238, 0.7833], ["Ti", 0.069, 0.1183, 0.7424], ["Ti", 0.9632, 0.3958, 0.7029], ["O", 0.3123, 0.8393, 0.8657], ["Si", 0.4136, 0.1405, 0.9368], ["O", 0.1036, 0.2612, 0.7748], ["Ti", 0.0333, 0.1786, 0.6759], ["Ti", 0.1825, 0.3782, 0.8801], ["N", 0.4733, 0.9696, 0.6597], ["Ti", 0.6425, 0.4769, 0.9364], ["O", 0.8147, 0.0384, 0.9197], ["O", 0.8051, 0.064, 0.8528], ["O", 0.0438, 0.2951, 0.7119], ["O", 0.5066, 0.0843, 0.9554], ["N", 0.6503, 0.957, 0.9688]]}, "structure_after_r2scan": {"lattice_angstrom": [[9.567, 5.524, 0.0], [-9.567, 5.524, 0.0], [0.0, 0.0, 45.387]], "sites_fractional": [["Ga", 0.9977, 0.4988, 0.6206], ["Ga", 0.1593, 0.827, 0.6195], ["Ga", 0.0015, 0.9977, 0.6169], ["Ga", 0.1727, 0.3347, 0.615], ["Ga", 0.3375, 0.6673, 0.6177], ["Ga", 0.3355, 0.167, 0.6169], ["Ga", 0.5013, 0.4992, 0.615], ["Ga", 0.6681, 0.8329, 0.6169], ["Ga", 0.5009, 0.9983, 0.6173], ["Ga", 0.6651, 0.326, 0.6182], ["Ga", 0.8256, 0.6631, 0.6189], ["Ga", 0.8363, 0.1647, 0.618], ["N", 0.1659, 0.6642, 0.6057], ["N", 0.3282, 0.9952, 0.6054], ["N", 0.1689, 0.1651, 0.6028], ["N", 0.3345, 0.5016, 0.6024], ["N", 0.5028, 0.8338, 0.603], ["N", 0.5026, 0.3302, 0.603], ["N", 0.6649, 0.6669, 0.6026], ["N", 0.8353, 0.9983, 0.6036], ["N", 0.6685, 0.1623, 0.603], ["N", 0.8317, 0.4978, 0.6056], ["N", 0.9956, 0.8279, 0.6043], ["N", 0.004, 0.3367, 0.6048], ["Ga", 0.1663, 0.6661, 0.5617], ["Ga", 0.3322, 0.9989, 0.5614], ["Ga", 0.167, 0.1661, 0.5602], ["Ga", 0.3335, 0.5009, 0.56], ["Ga", 0.5007, 0.8336, 0.5605], ["Ga", 0.5008, 0.3327, 0.5604], ["Ga", 0.667, 0.6673, 0.5602], ["Ga", 0.8334, 1.0, 0.5607], ["Ga", 0.6669, 0.166, 0.5606], ["Ga", 0.8331, 0.4998, 0.5618], ["Ga", 0.9992, 0.8323, 0.5612], ["Ga", 0.0002, 0.3344, 0.5612], ["N", 0.0, 0.5, 0.5469], ["N", 0.1667, 0.8333, 0.5469], ["N", 0.0, 0.0, 0.5469], ["N", 0.1667, 0.3333, 0.5469], ["N", 0.3333, 0.6667, 0.5469], ["N", 0.3333, 0.1667, 0.5469], ["N", 0.5, 0.5, 0.5469], ["N", 0.6667, 0.8333, 0.5469], ["N", 0.5, 0.0, 0.5469], ["N", 0.6667, 0.3333, 0.5469], ["N", 0.8333, 0.6667, 0.5469], ["N", 0.8333, 0.1667, 0.5469], ["Ga", 0.0, 0.5, 0.5037], ["Ga", 0.1667, 0.8333, 0.5037], ["Ga", 0.0, 0.0, 0.5037], ["Ga", 0.1667, 0.3333, 0.5037], ["Ga", 0.3333, 0.6667, 0.5037], ["Ga", 0.3333, 0.1667, 0.5037], ["Ga", 0.5, 0.5, 0.5037], ["Ga", 0.6667, 0.8333, 0.5037], ["Ga", 0.5, 0.0, 0.5037], ["Ga", 0.6667, 0.3333, 0.5037], ["Ga", 0.8333, 0.6667, 0.5037], ["Ga", 0.8333, 0.1667, 0.5037], ["N", 0.1667, 0.6667, 0.4896], ["N", 0.3333, 1.0, 0.4896], ["N", 0.1667, 0.1667, 0.4896], ["N", 0.3333, 0.5, 0.4896], ["N", 0.5, 0.8333, 0.4896], ["N", 0.5, 0.3333, 0.4896], ["N", 0.6667, 0.6667, 0.4896], ["N", 0.8333, 1.0, 0.4896], ["N", 0.6667, 0.1667, 0.4896], ["N", 0.8333, 0.5, 0.4896], ["N", 0.0, 0.8333, 0.4896], ["N", 1.0, 0.3333, 0.4896], ["Ga", 0.1667, 0.6667, 0.4465], ["Ga", 0.3333, 1.0, 0.4465], ["Ga", 0.1667, 0.1667, 0.4465], ["Ga", 0.3333, 0.5, 0.4465], ["Ga", 0.5, 0.8333, 0.4465], ["Ga", 0.5, 0.3333, 0.4465], ["Ga", 0.6667, 0.6667, 0.4465], ["Ga", 0.8333, 1.0, 0.4465], ["Ga", 0.6667, 0.1667, 0.4465], ["Ga", 0.8333, 0.5, 0.4465], ["Ga", 0.0, 0.8333, 0.4465], ["Ga", 1.0, 0.3333, 0.4465], ["N", 0.0, 0.5, 0.4324], ["N", 0.1667, 0.8333, 0.4324], ["N", 0.0, 0.0, 0.4324], ["N", 0.1667, 0.3333, 0.4324], ["N", 0.3333, 0.6667, 0.4324], ["N", 0.3333, 0.1667, 0.4324], ["N", 0.5, 0.5, 0.4324], ["N", 0.6667, 0.8333, 0.4324], ["N", 0.5, 0.0, 0.4324], ["N", 0.6667, 0.3333, 0.4324], ["N", 0.8333, 0.6667, 0.4324], ["N", 0.8333, 0.1667, 0.4324], ["Ga", 0.0, 0.5, 0.3893], ["Ga", 0.1667, 0.8333, 0.3893], ["Ga", 0.0, 0.0, 0.3893], ["Ga", 0.1667, 0.3333, 0.3893], ["Ga", 0.3333, 0.6667, 0.3893], ["Ga", 0.3333, 0.1667, 0.3893], ["Ga", 0.5, 0.5, 0.3893], ["Ga", 0.6667, 0.8333, 0.3893], ["Ga", 0.5, 0.0, 0.3893], ["Ga", 0.6667, 0.3333, 0.3893], ["Ga", 0.8333, 0.6667, 0.3893], ["Ga", 0.8333, 0.1667, 0.3893], ["N", 0.1667, 0.6667, 0.3752], ["N", 0.3333, 1.0, 0.3752], ["N", 0.1667, 0.1667, 0.3752], ["N", 0.3333, 0.5, 0.3752], ["N", 0.5, 0.8333, 0.3752], ["N", 0.5, 0.3333, 0.3752], ["N", 0.6667, 0.6667, 0.3752], ["N", 0.8333, 1.0, 0.3752], ["N", 0.6667, 0.1667, 0.3752], ["N", 0.8333, 0.5, 0.3752], ["N", 0.0, 0.8333, 0.3752], ["N", 1.0, 0.3333, 0.3752], ["H", 0.3333, 1.0, 0.3527], ["H", 0.1667, 0.1667, 0.3527], ["H", 0.3333, 0.5, 0.3527], ["H", 0.5, 0.8333, 0.3527], ["H", 0.6667, 0.6667, 0.3527], ["H", 0.6667, 0.1667, 0.3527], ["H", 0.8333, 0.5, 0.3527], ["H", 0.0, 0.8333, 0.3527], ["H", 1.0, 0.3333, 0.3527], ["Ga", 0.0061, 0.5067, 0.0025], ["Ga", 0.1673, 0.8342, 0.0028], ["Ga", 0.0004, 0.0016, 0.0047], ["Ga", 0.156, 0.3224, 0.9986], ["Ga", 0.3321, 0.6689, 0.0014], ["Ga", 0.3329, 0.1657, 0.9997], ["Ga", 0.5002, 0.5027, 0.9983], ["Ga", 0.6653, 0.8464, 0.9997], ["Ga", 0.5087, 0.0001, 0.9964], ["Ga", 0.6722, 0.3391, 0.0016], ["Ga", 0.829, 0.6665, 0.998], ["Ga", 0.8334, 0.1701, 0.9997], ["N", 0.168, 0.67, 0.0166], ["N", 0.3383, 0.0004, 0.0129], ["N", 0.1703, 0.1671, 0.0154], ["N", 0.3279, 0.4947, 0.0113], ["N", 0.4946, 0.8321, 0.0157], ["N", 0.502, 0.3359, 0.013], ["N", 0.6649, 0.6741, 0.0124], ["N", 0.8361, 0.0071, 0.0155], ["N", 0.6671, 0.17, 0.0138], ["N", 0.836, 0.5061, 0.0151], ["N", 0.998, 0.8305, 0.015], ["N", 0.9991, 0.335, 0.0147], ["Ga", 0.167, 0.6671, 0.0585], ["Ga", 0.3353, 0.0003, 0.0564], ["Ga", 0.168, 0.1676, 0.0578], ["Ga", 0.3324, 0.4988, 0.0561], ["Ga", 0.4993, 0.8338, 0.0576], ["Ga", 0.5002, 0.3337, 0.0567], ["Ga", 0.6667, 0.6683, 0.0562], ["Ga", 0.8327, 0.001, 0.0579], ["Ga", 0.6662, 0.1663, 0.0569], ["Ga", 0.834, 0.5015, 0.0575], ["Ga", 0.999, 0.8315, 0.0577], ["Ga", 0.9997, 0.3329, 0.0573], ["N", 0.0, 0.5, 0.0713], ["N", 0.1667, 0.8333, 0.0713], ["N", 0.0, 0.0, 0.0713], ["N", 0.1667, 0.3333, 0.0713], ["N", 0.3333, 0.6667, 0.0713], ["N", 0.3333, 0.1667, 0.0713], ["N", 0.5, 0.5, 0.0713], ["N", 0.6667, 0.8333, 0.0713], ["N", 0.5, 0.0, 0.0713], ["N", 0.6667, 0.3333, 0.0713], ["N", 0.8333, 0.6667, 0.0713], ["N", 0.8333, 0.1667, 0.0713], ["Ga", 0.0, 0.5, 0.1144], ["Ga", 0.1667, 0.8333, 0.1144], ["Ga", 0.0, 0.0, 0.1144], ["Ga", 0.1667, 0.3333, 0.1144], ["Ga", 0.3333, 0.6667, 0.1144], ["Ga", 0.3333, 0.1667, 0.1144], ["Ga", 0.5, 0.5, 0.1144], ["Ga", 0.6667, 0.8333, 0.1144], ["Ga", 0.5, 0.0, 0.1144], ["Ga", 0.6667, 0.3333, 0.1144], ["Ga", 0.8333, 0.6667, 0.1144], ["Ga", 0.8333, 0.1667, 0.1144], ["N", 0.1667, 0.6667, 0.1286], ["N", 0.3333, 1.0, 0.1286], ["N", 0.1667, 0.1667, 0.1286], ["N", 0.3333, 0.5, 0.1286], ["N", 0.5, 0.8333, 0.1286], ["N", 0.5, 0.3333, 0.1286], ["N", 0.6667, 0.6667, 0.1286], ["N", 0.8333, 1.0, 0.1286], ["N", 0.6667, 0.1667, 0.1286], ["N", 0.8333, 0.5, 0.1286], ["N", 0.0, 0.8333, 0.1286], ["N", 1.0, 0.3333, 0.1286], ["Ga", 0.1667, 0.6667, 0.1717], ["Ga", 0.3333, 1.0, 0.1717], ["Ga", 0.1667, 0.1667, 0.1717], ["Ga", 0.3333, 0.5, 0.1717], ["Ga", 0.5, 0.8333, 0.1717], ["Ga", 0.5, 0.3333, 0.1717], ["Ga", 0.6667, 0.6667, 0.1717], ["Ga", 0.8333, 1.0, 0.1717], ["Ga", 0.6667, 0.1667, 0.1717], ["Ga", 0.8333, 0.5, 0.1717], ["Ga", 0.0, 0.8333, 0.1717], ["Ga", 1.0, 0.3333, 0.1717], ["N", 0.0, 0.5, 0.1858], ["N", 0.1667, 0.8333, 0.1858], ["N", 0.0, 0.0, 0.1858], ["N", 0.1667, 0.3333, 0.1858], ["N", 0.3333, 0.6667, 0.1858], ["N", 0.3333, 0.1667, 0.1858], ["N", 0.5, 0.5, 0.1858], ["N", 0.6667, 0.8333, 0.1858], ["N", 0.5, 0.0, 0.1858], ["N", 0.6667, 0.3333, 0.1858], ["N", 0.8333, 0.6667, 0.1858], ["N", 0.8333, 0.1667, 0.1858], ["Ga", 0.0, 0.5, 0.2289], ["Ga", 0.1667, 0.8333, 0.2289], ["Ga", 0.0, 0.0, 0.2289], ["Ga", 0.1667, 0.3333, 0.2289], ["Ga", 0.3333, 0.6667, 0.2289], ["Ga", 0.3333, 0.1667, 0.2289], ["Ga", 0.5, 0.5, 0.2289], ["Ga", 0.6667, 0.8333, 0.2289], ["Ga", 0.5, 0.0, 0.2289], ["Ga", 0.6667, 0.3333, 0.2289], ["Ga", 0.8333, 0.6667, 0.2289], ["Ga", 0.8333, 0.1667, 0.2289], ["N", 0.1667, 0.6667, 0.243], ["N", 0.3333, 1.0, 0.243], ["N", 0.1667, 0.1667, 0.243], ["N", 0.3333, 0.5, 0.243], ["N", 0.5, 0.8333, 0.243], ["N", 0.5, 0.3333, 0.243], ["N", 0.6667, 0.6667, 0.243], ["N", 0.8333, 1.0, 0.243], ["N", 0.6667, 0.1667, 0.243], ["N", 0.8333, 0.5, 0.243], ["N", 0.0, 0.8333, 0.243], ["N", 1.0, 0.3333, 0.243], ["H", 0.3333, 1.0, 0.2655], ["H", 0.1667, 0.1667, 0.2655], ["H", 0.3333, 0.5, 0.2655], ["H", 0.5, 0.8333, 0.2655], ["H", 0.6667, 0.6667, 0.2655], ["H", 0.6667, 0.1667, 0.2655], ["H", 0.8333, 0.5, 0.2655], ["H", 0.0, 0.8333, 0.2655], ["H", 1.0, 0.3333, 0.2655], ["O", 0.625, 0.0792, 0.8979], ["O", 0.649, 0.2712, 0.657], ["Ti", 0.3662, 0.6082, 0.8142], ["O", 0.4221, 0.1637, 0.8565], ["N", 0.2589, 0.9772, 0.703], ["Ti", 0.3164, 0.0616, 0.7422], ["Ti", 0.4566, 0.524, 0.7272], ["O", 0.3258, 0.0201, 0.9121], ["O", 0.2023, 0.3179, 0.6563], ["O", 0.3479, 0.7564, 0.8015], ["Ti", 0.2134, 0.8732, 0.8882], ["N", 0.0913, 0.1261, 0.7072], ["O", 0.9819, 0.0072, 0.7946], ["O", 0.9985, 0.7236, 0.8858], ["Ti", 0.4282, 0.0989, 0.6863], ["Ti", 0.9115, 0.6504, 0.8106], ["Si", 0.8267, 0.9496, 0.7793], ["Si", 0.7226, 0.7346, 0.679], ["O", 0.0744, 0.2356, 0.9629], ["O", 0.9399, 0.5276, 0.8357], ["N", 0.8541, 0.1796, 0.6593], ["O", 0.73, 0.3935, 0.9607], ["N", 0.7658, 0.7804, 0.7692], ["O", 0.5247, 0.4979, 0.9579], ["O", 0.6155, 0.0964, 0.834], ["O", 0.1245, 0.4911, 0.8047], ["Si", 0.0137, 0.6135, 0.7452], ["N", 0.1883, 0.7051, 0.754], ["Ti", 0.9508, 0.8563, 0.8749], ["O", 0.3324, 0.4263, 0.801], ["O", 0.4778, 0.1757, 0.7233], ["N", 0.3019, 0.5432, 0.7409], ["Ti", 0.5011, 0.8286, 0.6789], ["O", 0.3502, 0.9693, 0.7712], ["Ti", 0.0755, 0.9555, 0.6951], ["O", 0.6701, 0.8299, 0.6596], ["O", 0.7184, 0.3432, 0.8643], ["O", 0.5896, 0.657, 0.702], ["O", 0.8565, 0.8293, 0.7005], ["O", 0.2891, 0.3036, 0.8646], ["O", 0.4785, 0.4756, 0.6543], ["Si", 0.7227, 0.1951, 0.6749], ["O", 0.7371, 0.9983, 0.799], ["Ti", 0.3515, 0.6979, 0.8877], ["Si", 0.0623, 0.6657, 0.6818], ["Si", 0.8748, 0.4001, 0.947], ["N", 0.1457, 0.9921, 0.8603], ["O", 0.7175, 0.5624, 0.8055], ["N", 0.8217, 0.665, 0.955], ["O", 0.3549, 0.1978, 0.6593], ["Ti", 0.9786, 0.8223, 0.9453], ["O", 0.721, 0.5465, 0.8981], ["O", 0.2799, 0.525, 0.9066], ["Ti", 0.0069, 0.1089, 0.934], ["Ti", 0.0798, 0.9398, 0.8181], ["O", 0.0594, 0.3968, 0.8599], ["O", 0.5492, 0.6741, 0.8067], ["O", 0.0181, 0.0189, 0.6572], ["Si", 0.7628, 0.1073, 0.8254], ["O", 0.135, 0.8012, 0.9605], ["O", 0.9122, 0.6392, 0.7668], ["O", 0.5254, 0.2878, 0.9216], ["O", 0.0155, 0.9451, 0.9132], ["Si", 0.2823, 0.6774, 0.7271], ["Ti", 0.6727, 0.0738, 0.941], ["Si", 0.9985, 0.4175, 0.8295], ["Ti", 0.7153, 0.9506, 0.8868], ["O", 0.7758, 0.2774, 0.7057], ["N", 0.5739, 0.0372, 0.6829], ["N", 0.0287, 0.5221, 0.9604], ["O", 0.7757, 0.6558, 0.6577], ["O", 0.3139, 0.7033, 0.9627], ["N", 0.1184, 0.8049, 0.8043], ["O", 0.831, 0.2401, 0.958], ["Ti", 0.841, 0.5073, 0.8817], ["O", 0.551, 0.5228, 0.7593], ["O", 0.7788, 0.8309, 0.8824], ["O", 0.2042, 0.717, 0.9135], ["O", 0.5306, 0.8068, 0.895], ["O", 0.8772, 0.4224, 0.9119], ["O", 0.1779, 0.632, 0.698], ["Ti", 0.5824, 0.166, 0.8674], ["O", 0.9844, 0.5169, 0.6626], ["O", 0.9765, 0.9656, 0.965], ["O", 0.275, 0.194, 0.7617], ["N", 0.9643, 0.6513, 0.7122], ["Si", 0.6431, 0.6309, 0.7864], ["N", 0.0623, 0.9264, 0.7419], ["Ti", 0.8899, 0.7698, 0.7387], ["O", 0.4321, 0.8009, 0.7166], ["Si", 0.2492, 0.2694, 0.7902], ["O", 0.3405, 0.5987, 0.853], ["O", 0.879, 0.268, 0.8164], ["O", 0.0888, 0.2271, 0.9036], ["Si", 0.3547, 0.343, 0.6698], ["O", 0.3724, 0.3639, 0.7048], ["Si", 0.2776, 0.1617, 0.8529], ["Ti", 0.1319, 0.4425, 0.7647], ["O", 0.2356, 0.1599, 0.8167], ["O", 0.1072, 0.7966, 0.6599], ["O", 0.3751, 0.6874, 0.6571], ["Si", 0.1698, 0.6754, 0.9484], ["O", 0.9102, 0.7889, 0.834], ["N", 0.984, 0.446, 0.7461], ["O", 0.3097, 0.1525, 0.9596], ["O", 0.8722, 0.0379, 0.7484], ["Si", 0.2547, 0.8123, 0.7849], ["Ti", 0.0592, 0.0977, 0.7471], ["Ti", 0.9573, 0.4088, 0.7047], ["O", 0.3171, 0.8342, 0.8664], ["Si", 0.4156, 0.1402, 0.937], ["O", 0.1093, 0.2651, 0.7744], ["Ti", 0.025, 0.1839, 0.6751], ["Ti", 0.1918, 0.3798, 0.882], ["N", 0.4716, 0.9711, 0.6592], ["Ti", 0.6453, 0.4787, 0.9363], ["O", 0.8191, 0.0408, 0.9207], ["O", 0.8116, 0.0588, 0.8547], ["O", 0.0592, 0.3327, 0.7016], ["O", 0.5079, 0.0851, 0.9562], ["N", 0.6515, 0.9545, 0.9683]]}, "definitions": "The barrier for holes is the channel's valence edge less the insulator's, and that for electrons is the insulator's conduction edge less the channel's. By our own rule, the glass's valence edge passes over one filled level for every 20 anions, which in oxides usually puts it 0.2 to 0.7 eV under the highest, and with nitrogen can put it further. Its conduction edge passes over up to as many empty levels that are spread over fewer than ten atoms.", "run_times": ["r²SCAN and HSE06 on the channel's crystal (4 atoms): 11 s on 16 vCPUs (Intel Xeon).", "melt, quench and vibrations of the glass with PET-MAD, 6 runs (113 atoms): 1,363 to 2,914 s each on 4 vCPUs (AMD EPYC, Intel Xeon).", "r²SCAN relaxation of the glass in the DFT code, 6 runs (113 atoms): 298 to 844 s each on 16 vCPUs (Intel Xeon).", "levels of the glass in the DFT code, once with HSE06 and twice with dielectric-dependent PBE0, 6 runs (113 atoms): 553 to 2,884 s each on 16 vCPUs (AMD EPYC, Intel Xeon).", "melt and quench of the insulator on the channel with PET-MAD, 10 runs (289 atoms): 1,116 to 4,372 s each on 16 vCPUs (AMD EPYC).", "r²SCAN relaxation of the stack in the DFT code, 10 runs (379 atoms): 285 to 872 s each on 16 vCPUs (AMD EPYC, Intel Xeon)."]}